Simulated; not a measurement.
{"material": "amorphous In₆₆Mg₂₉Ge₅ oxide", "family": "amorphous oxide semiconductors", "design": {"base": "In", "second": "Ge", "second_percent": 5, "third": "Mg", "third_percent": 29, "fourth": null, "fourth_percent": 0}, "nominal_atomic_percent": {"Ge": 2.1, "In": 27.73, "Mg": 12.18, "O": 57.98}, "method": "One cell of this glass, which learned potentials quenched from the melt and DFT then relaxed. One cell's values scatter about the glass's. Springs kept the hot anions from pairing. So fast a quench leaves more disorder than a real glass has, and the composition may really crystallise or unmix. VASP then calculated the cells in r²SCAN+rVV10 at one k-point, without spin. A cell counts as relaxed if no force is over 0.15 eV/Å. A learned potential proposes how the ions follow a strain or a field, and directions in which it slides are pinned. That can leave one cell's modulus a fifth too high. The moduli are Voigt's averages, an upper bound. Neighbours are counted within 1.32 times the cation's usual distance to its three nearest anions, and their means are over the cations. The mean bond length averages each kind of bond's median. The formation energy is from the elements' crystals and molecules, whose runs had their own cutoff and k-meshes, with no correction. The electrons' responses are plain r²SCAN's. The spectrum is of independent electrons on a finer mesh, with the empty bands raised by HSE06's shift. Tauc's line is fitted where α is 30,000 to 200,000 per cm, and no gap is given where it ends well below the cells' lowest transitions. The index is at 633 nm, from ε∞ in a finite field, with that spectrum's dispersion.", "check_against_measurements": {"summary": "Against measurements on dense films and bulk glasses of oxides and oxynitrides, this method's mean error, and its root-mean-square error in a change, were: density 1% low and 5% (45 cases); Young's modulus 18% low and 21% (29 cases); index 1% high and 3% (34 cases); dielectric constant κ 3% low and 37% (76 cases); Tauc gap 13% low and 23% (31 cases, and 1 with no value). Over amorphous materials of all sorts, they were 1% high and 2% for 50 bond lengths, and 1% high and 13% for 53 coordination numbers. No formation energy or thermal conductivity was compared.", "properties": {"density": {"bar": "met", "least_change_taken_as_resolved": "12%"}, "Young's modulus": {"bar": "missed, with an error in a change of 21% (23% among films), against a bar of 11% and 64% for predicting no change", "least_change_taken_as_resolved": "26%"}, "refractive index": {"bar": "missed, with an error in a change of 4.1% among films, against a bar of 3.5% and 19% for predicting no change", "least_change_taken_as_resolved": "7%"}, "dielectric constant κ": {"bar": "missed, with an error in a change of 37% (45% among films), against a bar of 15% and 90% for predicting no change", "least_change_taken_as_resolved": "57%"}, "mean bond length": {"bar": "missed, with an error in a change of 2.7% among films, against a bar of 2% and 22% for predicting no change", "least_change_taken_as_resolved": "4%"}, "mean coordination number": {"bar": "missed, with an error in a change of 13% (15% among films), against a bar of 10% and 69% for predicting no change", "least_change_taken_as_resolved": "17%"}}}, "atoms_in_the_cell": {"Ge": 2, "In": 28, "Mg": 12, "O": 58}, "density_g_per_cm3": 5.911, "youngs_modulus_gpa": 102.408, "mean_coordination": 5.262, "mean_bond_length_angstrom": 2.109, "formation_energy_ev_per_atom": -2.031, "static_dielectric_constant": 12.87, "refractive_index": 2.022, "bulk_modulus_gpa": 87.865, "shear_modulus_gpa": 39.214, "electronic_dielectric_constant": 3.869, "hse06_gap_between_levels_at_gamma_ev": 2.385, "failures": [], "structure_from_the_learned_potential": {"cubic_cell_side_angstrom": 10.903, "positions_angstrom": {"Ge": [[6.346, 0.467, 1.716], [10.722, 9.249, 10.62]], "In": [[10.759, 8.988, 3.17], [6.534, 4.172, 2.64], [2.865, 9.261, 4.577], [7.78, 8.712, 0.843], [4.783, 0.223, 9.521], [1.473, 0.74, 1.145], [8.416, 0.208, 8.934], [5.632, 7.209, 4.112], [0.021, 8.961, 7.555], [9.212, 1.38, 3.311], [10.134, 2.986, 0.059], [3.777, 1.395, 3.755], [1.075, 1.169, 8.363], [0.922, 3.568, 2.818], [3.891, 6.007, 1.068], [5.604, 7.381, 9.215], [4.22, 9.344, 1.405], [1.354, 3.748, 5.936], [5.549, 9.913, 6.728], [6.456, 3.193, 10.373], [0.508, 6.178, 0.519], [3.236, 4.23, 9.14], [0.337, 5.889, 8.244], [8.887, 3.372, 8.14], [9.121, 4.125, 5.04], [6.043, 5.037, 7.143], [6.48, 2.115, 5.379], [8.669, 6.758, 3.269]], "Mg": [[2.84, 9.416, 8.088], [4.172, 4.401, 4.625], [3.708, 1.91, 6.916], [8.13, 5.608, 10.212], [8.192, 7.968, 6.523], [2.601, 6.47, 3.7], [9.561, 0.204, 6.143], [7.669, 9.695, 4.084], [1.018, 0.849, 4.839], [0.114, 6.711, 5.422], [3.931, 2.35, 0.632], [3.15, 6.855, 6.882]], "O": [[3.105, 0.429, 8.164], [4.897, 0.734, 5.691], [7.948, 0.613, 5.069], [1.632, 5.384, 9.802], [0.697, 10.764, 6.568], [8.006, 3.013, 3.611], [4.112, 6.302, 5.233], [4.687, 2.31, 9.593], [7.909, 10.874, 2.321], [4.839, 3.541, 6.395], [4.472, 7.721, 0.147], [9.782, 1.455, 7.8], [2.038, 6.441, 1.819], [9.801, 4.703, 9.61], [9.682, 7.773, 1.738], [3.909, 8.18, 3.116], [3.677, 8.889, 6.341], [7.345, 7.338, 10.33], [7.631, 3.549, 6.408], [2.496, 2.024, 5.329], [7.405, 4.535, 0.816], [4.748, 9.185, 8.661], [10.626, 1.828, 1.832], [1.261, 7.914, 4.325], [9.198, 8.325, 4.598], [10.361, 10.767, 4.138], [10.325, 4.239, 6.851], [7.217, 5.626, 4.224], [7.111, 4.476, 8.897], [10.206, 5.564, 4.073], [5.23, 2.909, 3.803], [2.239, 4.532, 4.075], [0.947, 1.915, 10.327], [4.874, 5.503, 2.815], [6.571, 8.74, 5.388], [4.311, 5.869, 8.306], [5.899, 2.08, 1.239], [6.137, 10.22, 0.36], [9.986, 7.132, 7.049], [0.664, 9.682, 1.222], [1.56, 5.747, 6.462], [8.927, 9.68, 7.397], [3.461, 0.16, 0.416], [7.022, 8.176, 2.711], [6.486, 0.335, 8.191], [2.595, 2.316, 2.084], [10.799, 2.643, 4.536], [8.354, 2.123, 10.036], [6.762, 6.936, 7.449], [0.655, 10.085, 9.319], [1.729, 7.865, 7.946], [9.089, 9.954, 10.606], [10.655, 4.497, 1.406], [2.162, 3.02, 7.809], [4.214, 4.256, 0.114], [2.211, 10.829, 3.466], [10.644, 7.581, 10.097], [5.114, 10.813, 2.842]]}}, "structure_relaxed_by_dft": {"cubic_cell_side_angstrom": 10.876, "positions_angstrom": {"Ge": [[6.325, 0.475, 1.717], [10.686, 9.228, 10.596]], "In": [[10.793, 8.948, 3.157], [6.511, 4.142, 2.622], [2.89, 9.255, 4.594], [7.749, 8.715, 0.84], [4.78, 0.238, 9.499], [1.453, 0.763, 1.12], [8.39, 0.223, 8.917], [5.652, 7.183, 4.116], [0.018, 8.938, 7.542], [9.189, 1.367, 3.293], [10.089, 2.993, 0.055], [3.74, 1.396, 3.74], [1.069, 1.176, 8.335], [0.894, 3.609, 2.823], [3.872, 6.003, 1.084], [5.578, 7.358, 9.199], [4.168, 9.337, 1.411], [1.332, 3.738, 5.927], [5.584, 9.884, 6.706], [6.422, 3.219, 10.344], [0.486, 6.194, 0.538], [3.224, 4.214, 9.134], [0.34, 5.876, 8.241], [8.849, 3.376, 8.111], [9.07, 4.114, 5.015], [6.003, 5.031, 7.106], [6.446, 2.081, 5.376], [8.692, 6.691, 3.202]], "Mg": [[2.875, 9.388, 8.053], [4.164, 4.369, 4.62], [3.686, 1.894, 6.895], [8.119, 5.62, 10.18], [8.179, 7.926, 6.517], [2.608, 6.455, 3.724], [9.52, 0.214, 6.143], [7.727, 9.64, 4.072], [0.991, 0.83, 4.809], [0.086, 6.705, 5.401], [3.912, 2.362, 0.644], [3.149, 6.828, 6.872]], "O": [[3.094, 0.426, 8.148], [4.853, 0.7, 5.663], [7.91, 0.587, 5.061], [1.638, 5.382, 9.815], [0.685, 10.735, 6.54], [7.972, 2.983, 3.59], [4.15, 6.254, 5.253], [4.656, 2.318, 9.575], [7.886, 10.819, 2.313], [4.813, 3.509, 6.382], [4.431, 7.72, 0.148], [9.759, 1.465, 7.78], [2.017, 6.409, 1.854], [9.777, 4.708, 9.571], [9.723, 7.724, 1.694], [3.92, 8.158, 3.129], [3.722, 8.832, 6.333], [7.326, 7.343, 10.299], [7.587, 3.528, 6.393], [2.464, 2.001, 5.318], [7.415, 4.546, 0.818], [4.777, 9.181, 8.644], [10.58, 1.817, 1.807], [1.295, 7.894, 4.354], [9.24, 8.225, 4.571], [10.299, 10.704, 4.126], [10.277, 4.239, 6.813], [7.249, 5.587, 4.22], [7.078, 4.497, 8.87], [10.234, 5.503, 4.036], [5.211, 2.885, 3.792], [2.246, 4.52, 4.084], [0.945, 1.952, 10.287], [4.875, 5.491, 2.824], [6.602, 8.709, 5.361], [4.292, 5.85, 8.295], [5.891, 2.097, 1.243], [6.107, 10.216, 0.347], [9.955, 7.109, 7.046], [0.691, 9.656, 1.211], [1.552, 5.738, 6.453], [8.885, 9.655, 7.39], [3.438, 0.184, 0.416], [7.051, 8.126, 2.703], [6.471, 0.393, 8.141], [2.567, 2.331, 2.086], [10.753, 2.612, 4.519], [8.313, 2.13, 10.015], [6.731, 6.928, 7.424], [0.614, 10.094, 9.292], [1.739, 7.861, 7.931], [9.057, 9.951, 10.6], [10.595, 4.504, 1.397], [2.152, 3.016, 7.789], [4.245, 4.262, 0.129], [2.185, 10.776, 3.443], [10.615, 7.568, 10.033], [5.075, 10.796, 2.826]]}}, "run_times": ["melt and quench on the learned potential PET-MAD-S 1.6 (with VASP's single points, to correct its pressure), 6 runs (100 to 102 atoms): 2,107 to 5,310 s each on 16 vCPUs (AMD EPYC, Intel Xeon).", "r²SCAN+rVV10 relaxation in VASP, 6 runs (100 to 102 atoms): 624 to 5,277 s each on 16 vCPUs (AMD EPYC, Intel Xeon).", "r²SCAN response to a field in VASP, 4 runs (100 to 102 atoms): 1,256 to 3,147 s each on 16 vCPUs (AMD EPYC).", "r²SCAN+rVV10 force constants in VASP, 4 runs (100 to 102 atoms): 1,172 to 1,910 s each on 16 vCPUs (AMD EPYC, Intel Xeon).", "r²SCAN+rVV10 elastic constants in VASP, 6 runs (100 to 102 atoms): 1,970 to 4,486 s each on 16 vCPUs (AMD EPYC).", "HSE06 levels in VASP, 4 runs (100 to 102 atoms): 195 to 313 s each on 16 vCPUs (AMD EPYC, Intel Xeon).", "r²SCAN optical spectrum in VASP, 4 runs (100 to 102 atoms): 1,021 to 1,804 s each on 16 vCPUs (AMD EPYC, Intel Xeon)."]}